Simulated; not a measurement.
{"title": "On fluorinated monoclinic ZrO₂(-111), with 18.0 F per nm², one Zr atom takes 4 Cl in exchange for the surface's halide", "sort": "ligand exchange", "process": "A model of a step in thermal atomic layer etching. Materials and reagents are varied systematically, so this pair needn't be a known or workable etch.", "surface": "fluorinated monoclinic ZrO₂(-111), with 18.0 F per nm². The reacting atom is one of the top Zr atoms, chosen for its bonds to F. As prepared it has 5 F and 3 O as neighbours, of which 1 F is terminal. But the starting surface here is a rebuilt form that a search found, 0.85 eV below the prepared one in r²SCAN+rVV10, in which the Zr atom has already come out onto the surface, 6.4 Å from its site, and has 6 F as neighbours. An O and an F have also traded sites 8 Å from that atom, which gives 0.2 eV of that gain.", "notation": "Each energy is that of its equation's right side less the left, so it's negative where energy is released. What isn't in square brackets is a gas.", "series": [{"series": "On fluorides and fluorinated surfaces, a metal atom takes 4 Cl in exchange for the surface's halide", "what_changes": "the surface", "here": "fluorinated monoclinic ZrO₂(-111), with 18.0 F per nm²"}, {"series": "On fluorinated monoclinic ZrO₂(-111), with 18.0 F per nm², one Zr atom takes 4 of an anionic ligand in exchange for the surface's halide", "what_changes": "the ligand", "here": "Cl"}, {"series": "On fluorinated monoclinic ZrO₂(-111), with 18.0 F per nm², one Zr atom takes one Cl after another", "what_changes": "their number", "here": 4}, {"series": "On fluorides and fluorinated surfaces, a metal atom takes as many Cl as its valence", "what_changes": "the surface", "here": "fluorinated monoclinic ZrO₂(-111), with 18.0 F per nm²"}], "method": {"slab": "The slab was cut from the bulk crystal, with 3 trilayers, of which the lowest is held. Some of the top layer's O were each exchanged for two F, at places that were sought with the learned potential PET-MAD and ranked in r²SCAN+rVV10. That layer is an oxyfluoride, with about a quarter of the F below the surface. Its back has the same ending, which is held too. For this record DFT relaxed all but the 48 held atoms of the slab's 132 (Zr₃₆O₄₈F₄₈), in a periodic cell of 11.97 by 12.18 Å at 114° (1.33 nm²) that is 30 Å high.", "dft": "Plane-wave PAW DFT in our DFT code, with a cutoff of 570 eV (around which the plane waves fade out), the Γ point alone, Gaussian smearing of 0.02 eV and a dipole correction. Each gas is one molecule in a box, at the same cutoff. Structures were converged on r²SCAN+rVV10's own forces, to 0.03 eV/Å unless a doubt says otherwise, by our optimiser, in which a learned potential only chooses the next point. Each energy is then a single point with a search for lower electronic states, magnetic ones included. The values in HSE06-D3(BJ), rev-vdW-DF2, RPBE and ωB97M-V are such single points on r²SCAN+rVV10's structures, and not those methods' own minima or saddles. RPBE has no dispersion term, so can put a state that dispersion binds, as it does a large adsorbed molecule, far too high. The values on a finer k-mesh are single points on the same structures.", "search": "Each changed surface was searched with the potential PET-MAD-S 1.6, learned from r²SCAN without spin, with D3(BJ) added, in 432 to 768 relaxations from random starts, short hot dynamics, ligands placed anew and hops of anions. Only forms in which every ligand is whole and bonded to the reacting atom, and no other metal atom has moved by over 1.6 Å, were counted. Those counts include a deeper search, from new starts and with more moves of anions, for the starting surface, the surface with 3 Cl on its Zr atom and 3 F fewer, the surface with 4 Cl on its Zr atom and 4 F fewer and the surface without its Zr atom and 4 F. The prepared surface stays the start unless DFT puts another form over 0.1 eV lower. A further search began from a form of the state before that DFT had relaxed. The vacancy was also searched without the limit on moves, which found nothing over 0.1 eV below the given form. More starts were then made from these states' forms and their relatives' (with other ligands, or more or fewer, on this slab or a like one), and most were first relaxed and ranked with a second learned potential. Such a start led DFT to the given form of [the starting surface], [the surface with 3 Cl on its Zr atom and 3 F fewer], [the surface with 4 Cl on its Zr atom and 4 F fewer] and [the surface without its Zr atom and 4 F]. This record's counts and times leave out that ranking, and the starts that weren't kept. Molecules' shapes and spins were searched with the learned potential OrbMol-v2. DFT relaxed the lowest one or few of each, and its own lowest is given. A lower form may exist."}, "known_errors": ["This sort missed our check against the temperatures at which chlorosilanes and TiCl₄ begin to etch fluoride powders, which tests only an order. Over 17 cases, the energy of an atom's whole removal from one flat face in r²SCAN+rVV10 put 28 of 38 like pairs (74%) in the measured order, where the mark was 75% and chance gives 50%. Those cases rest on seven slabs, and no other ligand or sort of surface was tested.", "A search with twice the effort and another seed led DFT to a form of one of the changed surfaces over 0.1 eV lower in 11 of 46 repeated cases (by up to 1.33 eV). Those repeats were made without any deeper search. On halides, slabs with 1.5 to 2.1 times the atoms changed 12 cases' energies by 0.076 eV on average (2.1% of their mean size), and by at most 0.22. VASP, on the same structures and where it found the same total moments, changed 26 cases' energies by 0.035 eV on average (1.3% of their mean size), and by at most 0.18. A finer k-mesh changed 24 cases' energies by 0.007 eV on average (0.2% of their mean size), and by at most 0.08.", "With two or more ligands on the atom, one search alone can miss a far lower form. ", "Molecules and crystals passed our check of the changes between like cases, against measured or tabulated enthalpies, which include the vibrations that these energies lack. r²SCAN+rVV10's mean errors, with their shares of the enthalpies' mean size, were 0.17 eV (5%) for 19 sublimations of halides, 0.10 eV (9%) for 13 gaseous dimers and adducts, 0.31 eV (33%) for 9 gas reactions that each exchange two to four F for Cl (half of it from InF₃ alone) and 0.33 eV (35%) for 4 reactions that form gaseous acetylacetonates. In the first two groups its values mostly lie above the enthalpies. On r²SCAN+rVV10's structures the four shares were 4, 8, 50 and 52% in HSE06-D3(BJ); 11, 10, 39 and 46% in rev-vdW-DF2; 43, 42, 41 and 53% in RPBE; 4, 5, 35 and 24% in ωB97M-V.", "Energies are electronic ones, extrapolated to no smearing, with no zero-point, thermal or entropy terms and no spin–orbit coupling. They hold for this slab and coverage, and the slab's size wasn't varied for this case.", "These are differences between minima. No barrier was calculated, nor any decomposition of the ligands, and each gas is the one written molecule, though some would condense or form larger ones."], "values": [{"quantity": "energy to take up the last ligand from its acid", "definition": "[the surface with 3 Cl on its Zr atom and 3 F fewer] + HCl → [the surface with 4 Cl on its Zr atom and 4 F fewer] + HF", "eV": {"r²SCAN+rVV10": 0.49, "HSE06-D3(BJ)": 0.34, "rev-vdW-DF2": 0.46, "RPBE": 0.6, "ωB97M-V": 0.48, "r²SCAN+rVV10 on a finer k-mesh": 0.49}, "agreement": "The 4 methods with dispersion agree on the sign, and span 0.15 eV, or 31% of r²SCAN+rVV10's value. RPBE, without dispersion, has the same sign as r²SCAN+rVV10."}, {"quantity": "energy for the atom to leave with its ligands", "definition": "[the surface with 4 Cl on its Zr atom and 4 F fewer] → [the surface without its Zr atom and 4 F] + ZrCl₄", "eV": {"r²SCAN+rVV10": 2.22, "HSE06-D3(BJ)": 2.21, "rev-vdW-DF2": 1.73, "RPBE": 0.23, "ωB97M-V": 2.34, "r²SCAN+rVV10 on a finer k-mesh": 2.22}, "agreement": "The 4 methods with dispersion agree on the sign, and span 0.61 eV, or 27% of r²SCAN+rVV10's value. RPBE, without dispersion, has the same sign as r²SCAN+rVV10."}, {"quantity": "energy for the atom to leave as its plain halide", "definition": "[the starting surface] → [the surface without its Zr atom and 4 F] + ZrF₄", "eV": {"r²SCAN+rVV10": 2.66, "HSE06-D3(BJ)": 2.46, "rev-vdW-DF2": 2.09, "RPBE": 0.89, "ωB97M-V": 2.71, "r²SCAN+rVV10 on a finer k-mesh": 2.66}, "agreement": "The 4 methods with dispersion agree on the sign, and span 0.62 eV, or 23% of r²SCAN+rVV10's value. RPBE, without dispersion, has the same sign as r²SCAN+rVV10."}, {"quantity": "energy of the whole removal from this site", "definition": "[the starting surface] + 4 HCl → [the surface without its Zr atom and 4 F] + ZrCl₄ + 4 HF", "eV": {"r²SCAN+rVV10": 3.44, "HSE06-D3(BJ)": 3.02, "rev-vdW-DF2": 2.98, "RPBE": 1.86, "ωB97M-V": 3.58, "r²SCAN+rVV10 on a finer k-mesh": 3.44}, "agreement": "The 4 methods with dispersion agree on the sign, and span 0.60 eV, or 17% of r²SCAN+rVV10's value. RPBE, without dispersion, has the same sign as r²SCAN+rVV10."}, {"quantity": "energy to take up the last ligand from another reagent", "definition": "[the surface with 3 Cl on its Zr atom and 3 F fewer] + SiCl₄ → [the surface with 4 Cl on its Zr atom and 4 F fewer] + SiFCl₃", "eV": {"r²SCAN+rVV10": -0.06, "HSE06-D3(BJ)": -0.09, "rev-vdW-DF2": -0.02, "RPBE": 0.13, "ωB97M-V": -0.05, "r²SCAN+rVV10 on a finer k-mesh": -0.06}, "agreement": "The 4 methods with dispersion agree on the sign, and span 0.07 eV. RPBE, without dispersion, has the opposite sign to r²SCAN+rVV10."}, {"quantity": "energy of the whole removal from this site by that reagent", "definition": "[the starting surface] + 4 SiCl₄ → [the surface without its Zr atom and 4 F] + ZrCl₄ + 4 SiFCl₃", "eV": {"r²SCAN+rVV10": 1.27, "HSE06-D3(BJ)": 1.28, "rev-vdW-DF2": 1.06, "RPBE": 0.01, "ωB97M-V": 1.5, "r²SCAN+rVV10 on a finer k-mesh": 1.27}, "agreement": "The 4 methods with dispersion agree on the sign, and span 0.44 eV, or 35% of r²SCAN+rVV10's value."}], "states": {"about": "All of these are r²SCAN+rVV10's, unless a key names another method. An atom's number is its place in the cell, and a bonded neighbour is any atom within about 1.3 times the sum of the covalent radii. A slab's gap and edges are those of the whole thin slab at its k-points, surface states and underside included, so they aren't the material's own. Where a molecule has no bound empty level, its LUMO is a state of its box. The dipole is the whole cell's, and is positive where its positive end is on top. Numbers differ from state to state. Positions are those of the reacting atom, its ligands and their bonded neighbours, or of the atoms around a vacancy, with the vacuum along +z.", "each": [{"state": "the starting surface", "formula": "Zr₃₆O₄₈F₄₈", "other_starts_relaxed_by_dft_lie_higher_by_eV": [0.19, 0.33, 0.33, 0.37, 0.37, 0.43, 0.43, 0.85], "bonded_neighbours_Å": {"Zr112": "F128 1.89, F131 1.89, F95 1.90, F124 2.22, F130 2.22, F127 2.24"}, "bonds_that_tie_it_to_the_surface_Å": {"Zr112": [2.22, 2.22, 2.24]}, "bader_charges_e": {"Zr112": 2.82}, "gap_eV": {"r²SCAN+rVV10": 4.6, "HSE06-D3(BJ)": 5.74}, "band_edges_from_the_vacuum_eV": {"r²SCAN+rVV10": {"highest_filled": -9.79, "lowest_empty": -5.18}, "HSE06-D3(BJ)": {"highest_filled": -10.65, "lowest_empty": -4.91}}, "dipole_e_Å": -0.2, "positions_Å": "F95 0.27 -3.77 18.82; Zr112 -0.48 -2.16 18.16; F124 -1.20 -0.70 16.65; F127 0.88 -2.41 16.40; F128 -1.99 -1.82 19.26; F130 -1.85 -3.40 16.92; F131 0.73 -0.84 18.77"}, {"state": "the surface with 3 Cl on its Zr atom and 3 F fewer", "formula": "Zr₃₆O₄₈Cl₃F₄₅", "other_starts_relaxed_by_dft_lie_higher_by_eV": [0.18, 0.18, 0.23, 0.26, 0.36, 1.54, 1.59, 1.62, 1.63], "bonded_neighbours_Å": {"Zr111": "F123 2.20, F128 2.22, F125 2.24, Cl132 2.33, Cl130 2.34, Cl131 2.34"}, "bonds_that_tie_it_to_the_surface_Å": {"Zr111": [2.2, 2.22, 2.24]}, "ligands'_bonds_to_metal_atoms_Å": ["Cl: Cl130–Zr111 2.34", "Cl: Cl131–Zr111 2.34", "Cl: Cl132–Zr111 2.33"], "rise_from_its_starting_place_Å": 0.02, "bader_charges_e": {"Zr111": 2.55, "Cl130": -0.58, "Cl131": -0.59, "Cl132": -0.58, "sum over the ligands": -1.76}, "gap_eV": {"r²SCAN+rVV10": 3.25, "HSE06-D3(BJ)": 4.15}, "dipole_e_Å": -0.22}, {"state": "the surface with 4 Cl on its Zr atom and 4 F fewer", "formula": "Zr₃₆O₄₈Cl₄F₄₄", "other_starts_relaxed_by_dft_lie_higher_by_eV": [0.19, 0.2, 0.24, 0.28, 0.33, 1.32, 1.47, 1.49, 1.56], "bonded_neighbours_Å": {"Zr111": "F127 2.21, F124 2.22, Cl131 2.33, Cl129 2.34, Cl130 2.34, Cl132 2.74"}, "bonds_that_tie_it_to_the_surface_Å": {"Zr111": [2.21, 2.22]}, "ligands'_bonds_to_metal_atoms_Å": ["Cl: Cl129–Zr111 2.34", "Cl: Cl130–Zr111 2.34", "Cl: Cl131–Zr111 2.33", "Cl: Cl132–Zr102 2.52, Cl132–Zr111 2.74"], "rise_from_its_starting_place_Å": 0.15, "bader_charges_e": {"Zr111": 2.5, "Cl129": -0.58, "Cl130": -0.58, "Cl131": -0.57, "Cl132": -0.66, "sum over the ligands": -2.4}, "gap_eV": {"r²SCAN+rVV10": 3.28, "HSE06-D3(BJ)": 4.18}, "band_edges_from_the_vacuum_eV": {"r²SCAN+rVV10": {"highest_filled": -8.49, "lowest_empty": -5.21}, "HSE06-D3(BJ)": {"highest_filled": -9.11, "lowest_empty": -4.92}}, "dipole_e_Å": -0.22, "positions_Å": "Zr102 -1.76 -0.34 14.69; Zr111 -0.24 -2.61 18.31; F124 0.91 -2.47 16.41; F127 -1.78 -3.41 16.94; Cl129 1.39 -1.23 19.26; Cl130 0.70 -4.71 18.72; Cl131 -1.90 -2.48 19.93; Cl132 -1.25 -0.33 17.16"}, {"state": "HCl", "formula": "HCl", "bonded_neighbours_Å": {"H1": "Cl2 1.28"}, "bader_charges_e": {"H1": 0.29, "Cl2": -0.29}}, {"state": "HF", "formula": "HF", "bonded_neighbours_Å": {"H1": "F2 0.92"}, "bader_charges_e": {"H1": 0.72, "F2": -0.72}}, {"state": "the surface without its Zr atom and 4 F", "formula": "Zr₃₅O₄₈F₄₄", "other_starts_relaxed_by_dft_lie_higher_by_eV": [0.06, 0.09, 0.1, 0.12, 0.15, 1.17, 1.21, 1.3, 1.33, 1.37], "bonded_neighbours_Å": {"F123": "Zr105 1.89", "F126": "Zr111 1.89", "F121": "Zr102 1.89", "Zr105": "F123 1.89, F99 2.23, O92 2.12, O109 2.15, O89 2.19, O86 2.23, O79 2.25", "F124": "Zr106 1.90", "Zr112": "F127 1.88, F117 2.12, F100 2.24, F114 2.41, O85 2.06, O109 2.15, O89 2.16", "Zr106": "F124 1.90, F119 2.19, O88 2.11, O108 2.13, O85 2.16, O91 2.25, O80 2.30"}, "gap_eV": {"r²SCAN+rVV10": 4.55, "HSE06-D3(BJ)": 5.69}, "dipole_e_Å": 0.01, "positions_Å": "Zr105 8.45 9.46 14.56; Zr106 14.61 13.20 14.60; Zr112 11.37 10.92 15.24; F121 5.50 10.90 16.69; F123 8.24 9.57 16.44; F124 14.81 12.93 16.47; F126 4.81 7.33 17.01"}, {"state": "ZrCl₄", "formula": "ZrCl₄", "bonded_neighbours_Å": {"Zr1": "Cl5 2.32, Cl2 2.32, Cl4 2.32, Cl3 2.32"}, "bader_charges_e": {"Zr1": 2.35, "Cl2": -0.59, "Cl3": -0.59, "Cl4": -0.59, "Cl5": -0.59}, "homo_lumo_gap_eV": {"r²SCAN+rVV10": 5.3, "HSE06-D3(BJ)": 6.2}, "positions_Å": "Zr1 7.98 7.99 7.93; Cl2 9.73 6.72 7.08; Cl3 6.27 6.58 8.64; Cl4 8.74 9.26 9.72; Cl5 7.17 9.41 6.27"}, {"state": "ZrF₄", "formula": "ZrF₄", "bonded_neighbours_Å": {"Zr1": "F5 1.90, F3 1.90, F2 1.90, F4 1.90"}, "bader_charges_e": {"Zr1": 2.75, "F5": -0.69}}, {"state": "SiCl₄", "formula": "SiCl₄", "bonded_neighbours_Å": {"Si1": "Cl3 2.02, Cl2 2.02, Cl5 2.02, Cl4 2.02"}, "bader_charges_e": {"Si1": 3.03, "Cl5": -0.76}}, {"state": "SiFCl₃", "formula": "SiCl₃F", "bonded_neighbours_Å": {"Si1": "F2 1.57, Cl3 2.01, Cl4 2.01, Cl5 2.01"}, "bader_charges_e": {"Si1": 3.14, "F2": -0.86, "Cl5": -0.76}}]}, "run_times": ["r²SCAN+rVV10 relaxation in our DFT code, with the learned potential PET-MAD choosing the steps, 68 runs (127 to 132 atoms): 41 to 307 s each on 16 vCPUs (AMD EPYC, AMD EPYC 9755, Intel Xeon, Intel Xeon 6975P-C, Intel Xeon Platinum 8488C).", "r²SCAN+rVV10 single point in our DFT code, with a search for lower electronic states, 73 runs (127 to 132 atoms): 79 to 894 s each on 16 vCPUs (AMD EPYC, AMD EPYC 9755, Intel Xeon, Intel Xeon 6975P-C, Intel Xeon Platinum 8488C).", "search for low forms with the learned potential PET-MAD and D3(BJ), 17 runs (127 to 132 atoms): 940 to 5,855 s each on 16 vCPUs (AMD EPYC, Intel Xeon).", "search for low forms with the learned potential PET-MAD and D3(BJ), 3 runs (132 atoms): 2,496 to 4,368 s each on 32 vCPUs (AMD EPYC, Intel Xeon).", "rev-vdW-DF2 single point in our DFT code, with a search for lower electronic states, 5 runs (127 to 132 atoms): 92 to 159 s each on 16 vCPUs (AMD EPYC 9755).", "RPBE single point in our DFT code, with a search for lower electronic states, 5 runs (127 to 132 atoms): 79 to 112 s each on 16 vCPUs (AMD EPYC 9755).", "HSE06-D3(BJ) single point in our DFT code, with a search for lower electronic states, 5 runs (127 to 132 atoms): 18 to 25 s each on one H100.", "ωB97M-V single point in our DFT code, with a search for lower electronic states, 5 runs (127 to 132 atoms): 46 to 55 s each on one H100.", "search for a molecule's low forms with the learned potential OrbMol-v2, 6 runs (2 to 5 atoms): 9 to 18 s each on 8 vCPUs (AMD EPYC, Intel Xeon).", "r²SCAN+rVV10 relaxation of a molecule in our DFT code, with the learned potential OrbMol-v2 choosing the steps, 6 runs (2 to 5 atoms): 12 to 17 s each on 16 vCPUs (AMD EPYC).", "r²SCAN+rVV10 single point of a molecule in our DFT code, with a search for lower electronic states, 12 runs (2 to 5 atoms): 27 to 68 s each on 8 vCPUs (AMD EPYC).", "rev-vdW-DF2 single point of a molecule in our DFT code, with a search for lower electronic states, 6 runs (2 to 5 atoms): 18 to 26 s each on 8 vCPUs (AMD EPYC).", "RPBE single point of a molecule in our DFT code, with a search for lower electronic states, 6 runs (2 to 5 atoms): 9 to 12 s each on 8 vCPUs (AMD EPYC).", "HSE06-D3(BJ) single point of a molecule in our DFT code, with a search for lower electronic states, 4 runs (2 to 5 atoms): 17 to 28 s each on 8 vCPUs (AMD EPYC).", "ωB97M-V single point of a molecule in our DFT code, with a search for lower electronic states, 4 runs (2 to 5 atoms): 60 to 99 s each on 8 vCPUs (AMD EPYC).", "HSE06-D3(BJ) single point of a molecule in our DFT code, with a search for lower electronic states, 2 runs (5 atoms): 12 s each on one H200.", "ωB97M-V single point of a molecule in our DFT code, with a search for lower electronic states (5 atoms): 21 s on one H100.", "ωB97M-V single point of a molecule in our DFT code, with a search for lower electronic states (5 atoms): 14 s on one H200."]}